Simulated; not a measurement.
{"material": "amorphous SiO₂/largely crystalline HfO₂ with an oxide layer of 75% V and 25% Nb", "family": "dipole layers between amorphous silica and largely crystalline hafnia", "design": {"dopant": "V", "codopant": "Nb", "share": 25}, "added_cations_1e14_per_cm2": {"Nb": 1.81, "V": 5.44}, "method": "Learned potentials made this structure. NEP89 quenched the two films, and PET-MAD relaxed them, and then, with every mass set to 25 u, melted the middle of the stack at 5000 K, held it at 3200 K for 4.5 ps, cooled it to 1400 K in 9 ps and then to 100 K, and relaxed it. r²SCAN at 500 eV (PAW, Γ point, dipole correction) then relaxed it for up to 12 steps, towards 0.12 eV/Å. Atoms tagged 0 stayed where the potentials put them, and those tagged 2 moved as one body. The undoped stacks' and crystalline oxides' values were calculated beforehand in the DFT code, with the same PAW files. A threshold shift is the vacuum step of a blank, which is the same stack with a layer of HfO₂, less this stack's.", "check_against_measurements": "This method missed its check: for six elements, differences between mean shifts were 0.32 V off, where 0.25 was allowed and predicting no change gives 0.44. That supports a large change's direction, and not its size. The other quantities are unchecked. No measured shift was compared for Nb. No measured shift was compared for V.", "limits": "There is no silicon channel, gate metal or fixed charge, and the layer was put at the interface by hand. The potentials have no explicit long-range electrostatics. PET-MAD's energies favour large dipoles more than r²SCAN's do, so it probably exaggerates differences between layers. The slab's free faces can set its gap. The melt's height is fixed by an assumed volume for each oxide, which the added thickness mostly repeats.", "note": "This is one small glass. Its step scatters from glass to glass by 0.6 to 1.2 V, depending on the layer, so only the mean of many is a prediction. A state's shares are as the DFT code divides it among the atoms, and another division would give other shares.", "zero_of_the_shifts": "The blank only adds HfO₂ to HfO₂, which should shift nothing, yet its vacuum step lies 0.26 ± 0.05 V from that of the stack with no layer, for an unknown cause. So the zero of these shifts is unsure by about that much, and those from the blank were mostly more negative than the measured ones.", "threshold_shift_of_all_cells_V": {"mean": -0.271, "standard_error": 0.072, "cells": 125, "mean_from_the_stack_with_no_layer": -0.012}, "left_out_of_the_mean_because": "the gap was under 0.2 eV", "r2SCAN": {"vacuum_step_hafnia_less_silica_eV": -2.988, "slab_gap_eV": 0.029, "highest_filled_state_shares": {"Si": 0.05, "O": 0.95, "Hf": 0.0, "V": 0.0, "Nb": 0.0}, "lowest_empty_state_shares": {"Si": 0.0, "O": 0.24, "Hf": 0.03, "V": 0.73, "Nb": 0.01}, "threshold_shift_V": 1.147, "largest_force_left_eV_per_angstrom": 0.085, "dopants": {"Nb": {"effective_coordination_number": 4.32, "oxygen_bond_angstrom": 1.895, "share_of_its_oxygens_on_Si": 0.0, "share_of_its_oxygens_on_Hf": 0.44}, "V": {"effective_coordination_number": 4.08, "oxygen_bond_angstrom": 1.727, "share_of_its_oxygens_on_Si": 0.17, "share_of_its_oxygens_on_Hf": 0.57}}, "Si_O_Si_bridges": 45, "oxygens_on_one_Si": 6, "O_O_bonds": 0}, "structure_from_the_learned_potentials": {"cell_angstrom": [10.5, 10.5, 30.0], "elements": "Si O O O O Si Si O O O Si O Si O O Si Si O Si Si O O O O O O O Si O O Si O O O O O O O Si O Si Si O O Si O Si O O O O Si O O O O Si O O O Si O O Si O O Si O O Si Si Si O O O O Hf O O Hf Hf O O O O O Hf O O O O O Hf O O O Hf O O O O O O Hf O O Hf Hf Hf O O O O O Hf O O Hf Hf Hf O O Hf O O Hf O O O O Hf Hf O O Hf O Hf O Hf Hf O Hf Hf O O O O O O O O O O O V Nb V O V O V O O O O V O O O V O Nb", "tags": "1111101001001000110101010100110100111100100110101001001000011110010110111121112112111211121211222122111121221212211111122222212121221122221222221111111111111111111111111111", "positions_angstrom": [[7.863, 1.584, 14.399], [6.746, 7.547, 11.962], [1.844, 8.399, 11.432], [6.447, 0.821, 14.247], [7.292, 3.127, 10.742], [1.683, 9.349, 5.911], [9.231, 6.767, 9.588], [3.358, 4.165, 8.507], [4.925, 0.256, 5.669], [8.739, 8.042, 10.433], [9.61, 0.079, 6.096], [5.833, 0.377, 8.136], [3.436, 1.914, 11.483], [0.012, 7.313, 8.788], [5.95, 8.423, 5.339], [5.747, 9.278, 8.405], [8.455, 2.364, 10.005], [1.788, 8.557, 19.152], [7.364, 8.308, 6.184], [5.2, 0.524, 13.299], [2.105, 6.207, 7.755], [0.409, 4.216, 12.317], [8.967, 1.576, 5.918], [8.789, 1.531, 13.081], [4.511, 8.769, 7.46], [5.508, 8.817, 9.93], [7.072, 8.589, 7.767], [4.584, 9.181, 5.866], [8.72, 0.824, 10.558], [2.789, 3.296, 12.026], [1.116, 0.447, 8.216], [2.653, 0.509, 11.784], [8.209, 4.13, 6.608], [3.106, 8.949, 5.188], [9.174, 7.083, 12.96], [2.386, 5.923, 12.53], [4.758, 1.795, 12.418], [5.559, 9.873, 12.284], [8.014, 2.541, 6.84], [8.266, 6.064, 8.508], [8.279, 8.032, 11.977], [0.682, 6.831, 7.383], [0.907, 7.991, 6.305], [8.333, 9.543, 12.525], [5.506, 8.475, 11.521], [1.533, 2.036, 8.201], [9.147, 0.353, 12.026], [8.243, 2.182, 8.411], [1.4, 4.871, 9.929], [2.145, 10.183, 7.223], [6.48, 2.259, 6.432], [1.504, 9.994, 11.238], [10.131, 0.107, 7.653], [10.202, 5.732, 6.727], [7.502, 3.059, 14.903], [7.892, 6.78, 6.014], [8.597, 5.654, 6.958], [3.987, 2.076, 7.241], [8.492, 9.428, 5.776], [9.546, 5.643, 10.679], [1.921, 4.39, 12.837], [3.348, 6.538, 10.088], [9.951, 3.065, 10.138], [5.31, 1.259, 6.873], [0.48, 10.253, 5.217], [3.59, 1.994, 9.88], [3.064, 2.584, 8.439], [1.27, 10.306, 9.679], [4.231, 7.724, 12.124], [2.675, 5.5, 9.074], [2.872, 7.127, 11.549], [0.069, 4.408, 10.733], [1.446, 6.078, 18.838], [5.406, 0.018, 19.253], [1.935, 9.398, 22.998], [10.004, 3.083, 15.353], [7.242, 9.485, 19.438], [3.507, 10.226, 17.137], [8.934, 9.398, 22.997], [3.449, 9.714, 19.258], [1.826, 7.078, 20.671], [3.685, 9.071, 24.811], [4.304, 2.164, 16.029], [2.01, 6.262, 16.04], [0.197, 0.411, 21.162], [1.931, 1.425, 22.797], [0.17, 4.419, 19.123], [0.341, 5.578, 21.122], [3.627, 5.538, 21.045], [5.434, 4.146, 22.997], [3.821, 7.316, 17.71], [8.935, 4.15, 23.0], [5.505, 6.879, 20.625], [3.964, 0.084, 14.352], [3.684, 1.379, 24.751], [0.183, 6.631, 24.761], [3.686, 0.01, 23.28], [0.201, 8.199, 21.048], [7.184, 6.63, 24.756], [1.935, 4.149, 22.995], [7.134, 8.122, 21.024], [1.117, 3.739, 17.245], [3.587, 0.389, 21.041], [5.435, 1.526, 20.614], [0.187, 3.82, 24.81], [7.12, 0.338, 21.167], [5.434, 7.925, 24.387], [0.183, 0.012, 23.281], [7.404, 4.556, 19.159], [7.183, 3.82, 24.812], [8.735, 0.717, 15.502], [0.183, 9.073, 24.81], [8.932, 1.426, 22.8], [10.406, 2.85, 20.416], [8.337, 4.318, 16.151], [8.858, 0.431, 19.279], [4.692, 2.706, 18.977], [8.814, 1.678, 20.746], [8.961, 7.052, 20.787], [8.934, 7.926, 24.387], [8.935, 6.677, 22.803], [3.686, 6.629, 24.759], [5.434, 2.674, 24.386], [5.432, 1.425, 22.8], [0.184, 1.379, 24.753], [1.81, 1.778, 20.748], [7.182, 9.071, 24.811], [6.05, 7.835, 18.819], [5.432, 6.673, 22.803], [9.842, 5.687, 15.519], [8.934, 2.674, 24.386], [1.933, 7.927, 24.39], [9.082, 5.671, 19.38], [7.211, 5.555, 21.09], [0.185, 5.264, 23.288], [5.435, 9.396, 22.995], [3.685, 5.263, 23.285], [7.185, 1.378, 24.757], [0.097, 9.655, 19.423], [7.185, 5.261, 23.285], [1.933, 6.677, 22.806], [1.934, 2.674, 24.382], [7.186, 0.012, 23.283], [3.684, 3.82, 24.81], [6.698, 3.387, 17.46], [8.987, 8.392, 19.257], [3.802, 8.084, 20.57], [7.17, 2.804, 20.305], [9.078, 3.714, 18.015], [1.968, 3.993, 14.44], [5.915, 8.025, 15.808], [2.077, 3.636, 19.81], [7.513, 9.689, 17.372], [0.198, 10.395, 12.091], [1.086, 3.102, 15.694], [5.759, 6.899, 17.072], [8.877, 9.767, 16.429], [3.388, 4.51, 17.986], [3.765, 4.091, 19.928], [10.299, 9.793, 17.329], [3.342, 0.731, 15.825], [8.863, 8.33, 15.42], [5.392, 5.198, 19.302], [5.01, 5.198, 16.204], [1.85, 0.594, 19.175], [8.862, 6.749, 14.657], [1.737, 1.387, 15.693], [3.899, 2.926, 21.207], [7.471, 5.877, 14.812], [2.63, 6.115, 17.476], [7.374, 5.811, 17.406], [4.91, 3.589, 17.115]]}, "structure_after_r2SCAN": {"cell_angstrom": [10.5, 10.5, 30.0], "elements": "Si O O O O Si Si O O O Si O Si O O Si Si O Si Si O O O O O O O Si O O Si O O O O O O O Si O Si Si O O Si O Si O O O O Si O O O O Si O O O Si O O Si O O Si O O Si Si Si O O O O Hf O O Hf Hf O O O O O Hf O O O O O Hf O O O Hf O O O O O O Hf O O Hf Hf Hf O O O O O Hf O O Hf Hf Hf O O Hf O O Hf O O O O Hf Hf O O Hf O Hf O Hf Hf O Hf Hf O O O O O O O O O O O V Nb V O V O V O O O O V O O O V O Nb", "tags": "1111101001001000110101010100110100111100100110101001001000011110010110111121112112111211121211222122111121221212211111122222212121221122221222221111111111111111111111111111", "positions_angstrom": [[8.171, 1.868, 14.264], [6.872, 7.678, 12.059], [1.97, 8.414, 11.378], [6.73, 1.167, 14.07], [7.344, 3.026, 10.813], [1.683, 9.349, 5.911], [9.212, 6.812, 9.58], [3.358, 4.165, 8.507], [4.925, 0.256, 5.669], [8.74, 8.126, 10.39], [9.61, 0.079, 6.096], [5.833, 0.377, 8.136], [3.498, 1.934, 11.462], [0.012, 7.313, 8.788], [5.95, 8.423, 5.339], [5.747, 9.278, 8.405], [8.518, 2.386, 9.986], [2.294, 9.178, 19.137], [7.364, 8.308, 6.184], [5.438, 0.742, 13.236], [2.105, 6.207, 7.755], [0.45, 4.322, 12.349], [8.967, 1.576, 5.918], [9.095, 1.739, 12.952], [4.511, 8.769, 7.46], [5.579, 8.883, 9.969], [7.072, 8.589, 7.767], [4.584, 9.181, 5.866], [8.969, 0.873, 10.483], [2.772, 3.259, 12.05], [1.116, 0.447, 8.216], [2.793, 0.495, 11.784], [8.209, 4.13, 6.608], [3.106, 8.949, 5.188], [9.423, 7.382, 12.924], [2.506, 5.959, 12.468], [4.886, 1.91, 12.296], [5.636, 9.939, 12.375], [8.014, 2.541, 6.84], [8.266, 6.064, 8.508], [8.384, 8.211, 11.956], [0.682, 6.831, 7.383], [0.907, 7.991, 6.305], [8.412, 9.735, 12.476], [5.609, 8.559, 11.566], [1.533, 2.036, 8.201], [9.345, 0.463, 11.974], [8.243, 2.182, 8.411], [1.415, 4.943, 9.978], [2.145, 10.183, 7.223], [6.48, 2.259, 6.432], [1.629, 10.004, 11.223], [10.131, 0.107, 7.653], [10.202, 5.732, 6.727], [7.911, 3.333, 14.868], [7.892, 6.78, 6.014], [8.597, 5.654, 6.958], [3.987, 2.076, 7.241], [8.492, 9.428, 5.776], [9.537, 5.74, 10.73], [1.994, 4.459, 12.789], [3.437, 6.532, 10.04], [9.957, 3.197, 10.116], [5.31, 1.259, 6.873], [0.48, 10.253, 5.217], [3.606, 2.007, 9.866], [3.064, 2.584, 8.439], [1.322, 10.333, 9.686], [4.348, 7.744, 12.104], [2.675, 5.5, 9.074], [3.002, 7.155, 11.488], [0.066, 4.51, 10.768], [1.908, 6.683, 18.794], [5.902, 0.639, 19.287], [2.422, 10.088, 22.995], [10.329, 3.276, 15.602], [7.713, 10.082, 19.428], [4.069, 10.724, 17.214], [9.42, 10.088, 22.994], [3.939, 10.357, 19.306], [2.328, 7.695, 20.636], [4.172, 9.762, 24.808], [4.719, 2.658, 15.989], [2.44, 6.704, 15.968], [0.668, 1.047, 21.15], [2.418, 2.116, 22.794], [0.642, 5.004, 19.101], [0.817, 6.238, 21.124], [4.095, 6.196, 21.051], [5.921, 4.837, 22.994], [4.293, 7.783, 17.586], [9.422, 4.84, 22.997], [5.977, 7.494, 20.613], [4.279, 0.444, 14.429], [4.171, 2.07, 24.748], [0.67, 7.322, 24.758], [4.173, 0.701, 23.277], [0.701, 8.834, 21.017], [7.671, 7.32, 24.753], [2.422, 4.84, 22.992], [7.605, 8.75, 21.005], [1.557, 4.275, 17.265], [4.069, 1.03, 21.064], [5.926, 2.181, 20.616], [0.674, 4.51, 24.807], [7.622, 0.975, 21.174], [5.921, 8.616, 24.384], [0.67, 0.703, 23.278], [7.889, 5.153, 19.149], [7.67, 4.511, 24.809], [9.046, 0.948, 15.329], [0.67, 9.764, 24.807], [9.419, 2.117, 22.797], [10.883, 3.483, 20.435], [8.723, 4.632, 16.115], [9.332, 1.023, 19.252], [5.156, 3.29, 18.973], [9.304, 2.279, 20.718], [9.459, 7.661, 20.767], [9.42, 8.617, 24.384], [9.422, 7.368, 22.8], [4.172, 7.32, 24.756], [5.92, 3.365, 24.383], [5.919, 2.116, 22.797], [0.671, 2.07, 24.75], [2.31, 2.437, 20.739], [7.669, 9.762, 24.808], [6.499, 8.407, 18.796], [5.919, 7.364, 22.8], [10.271, 5.913, 15.389], [9.421, 3.365, 24.383], [2.42, 8.618, 24.388], [9.569, 6.27, 19.363], [7.709, 6.198, 21.084], [0.671, 5.955, 23.285], [5.922, 10.087, 22.992], [4.172, 5.954, 23.282], [7.672, 2.069, 24.754], [0.588, 10.264, 19.401], [7.672, 5.952, 23.282], [2.42, 7.368, 22.803], [2.421, 3.365, 24.38], [7.672, 0.703, 23.28], [4.171, 4.511, 24.808], [7.146, 3.893, 17.462], [9.473, 8.993, 19.262], [4.295, 8.722, 20.575], [7.652, 3.416, 20.306], [9.517, 4.252, 18.061], [2.142, 4.214, 14.42], [6.46, 8.493, 15.745], [2.551, 4.256, 19.802], [7.984, 10.139, 17.364], [0.345, 10.378, 12.122], [1.433, 3.433, 15.812], [6.252, 7.42, 17.044], [9.323, 10.119, 16.381], [3.872, 5.059, 17.953], [4.261, 4.723, 19.903], [10.726, 10.323, 17.293], [3.794, 1.189, 15.89], [9.374, 8.577, 15.514], [5.866, 5.787, 19.343], [5.515, 5.679, 16.191], [2.337, 1.23, 19.178], [9.281, 7.051, 14.634], [2.162, 1.77, 15.882], [4.368, 3.552, 21.216], [7.883, 6.198, 14.85], [3.068, 6.618, 17.411], [7.831, 6.315, 17.4], [5.355, 4.084, 17.082]]}, "run_times": ["melt and quench of 2 cells with the learned potential PET-MAD, 64 runs (172 atoms): 3,737 to 7,446 s each on 4 vCPUs (AMD EPYC, Intel Xeon).", "r²SCAN relaxation, 128 runs (172 atoms): 113 to 1,363 s each on 16 vCPUs (AMD EPYC, Intel Xeon).", "HSE06 single point, 4 runs (172 atoms): 660 to 1,230 s each on 16 vCPUs (AMD EPYC, Intel Xeon)."]}